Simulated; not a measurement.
{"series": "The A step (close-packed, with a square microfacet) on Pt(111)", "what_changes": "the terraces' width", "about": "These values are gathered from the members' own records, and the series may have further members that aren't given here. A pair of members is compared in the methods that have both. The methods disagree on it if two put it in opposite orders, each by more than any stated margin, and it's otherwise too close to tell if one is within that margin. Signs are counted likewise. A percentage is null where the mean size is within the margin. Agreement between methods doesn't show that they're right.", "quantities": [{"quantity": "the step's energy, in meV/Å", "methods_and_checks": ["Single points in VASP on PBEsol's structures, each stretched to the method's own bulk lattice, at 0 K and with no reconstruction. The slabs are about 18 Å thick, with 0.3 eV of smearing. The method missed our check against 13 measured step energies: r²SCAN+rVV10 was within 20% on Cu, Ag, Pt and Pb, but far off on TiN(111) and Nb(110). Its dipoles were 28% and 76% under two measured ones."], "members": [{"member": "6.4 Å, on (112)", "r²SCAN+rVV10": 138.9, "PBEsol": 145.1, "RPBE": 101.8, "LDA": 154.5}, {"member": "8.8 Å, on (335)", "note": "In r²SCAN+rVV10, spin lowers the thinner slab by 3 meV for each period of step, so that method's values, which are without spin, aren't of its lowest state. The other methods weren't tried with spin.", "r²SCAN+rVV10": 131.0, "PBEsol": 138.2, "RPBE": 94.2, "LDA": 147.3}, {"member": "11.2 Å, on (223)", "r²SCAN+rVV10": 129.6, "PBEsol": 136.5, "RPBE": 92.7, "LDA": 145.6}, {"member": "13.6 Å, on (557)", "note": "In r²SCAN+rVV10, spin lowers the thinner slab by 6 meV for each period of step, so that method's values, which are without spin, aren't of its lowest state. The other methods weren't tried with spin.", "r²SCAN+rVV10": 126.2, "PBEsol": 133.0, "RPBE": 89.0, "LDA": 142.0}], "agreement": {"margin": 3.0, "all methods": {"on_each_member's_sign": {"agree": 4, "disagree": 0}, "on_each_pair's_order": {"agree": 5, "disagree": 0, "too_close_to_tell": 1}}, "PBEsol against r²SCAN+rVV10": {"on_each_member's_sign": {"agree": 4, "disagree": 0}, "on_each_pair's_order": {"agree": 5, "disagree": 0, "too_close_to_tell": 1}, "mean_difference": 6.77, "mean_absolute_difference_as_percent_of_the_mean_size": 5.2, "mean_absolute_difference_in_changes_between_members_as_percent_of_their_mean_size": 7.8}, "RPBE against r²SCAN+rVV10": {"on_each_member's_sign": {"agree": 4, "disagree": 0}, "on_each_pair's_order": {"agree": 5, "disagree": 0, "too_close_to_tell": 1}, "mean_difference": -37.0, "mean_absolute_difference_as_percent_of_the_mean_size": 28.2, "mean_absolute_difference_in_changes_between_members_as_percent_of_their_mean_size": 3.5}, "LDA against r²SCAN+rVV10": {"on_each_member's_sign": {"agree": 4, "disagree": 0}, "on_each_pair's_order": {"agree": 5, "disagree": 0, "too_close_to_tell": 1}, "mean_difference": 15.9, "mean_absolute_difference_as_percent_of_the_mean_size": 12.1, "mean_absolute_difference_in_changes_between_members_as_percent_of_their_mean_size": 5.8}}}, {"quantity": "the step's dipole, in debye for each period", "methods_and_checks": ["Single points in VASP on PBEsol's structures, each stretched to the method's own bulk lattice, at 0 K and with no reconstruction. The slabs are about 18 Å thick, with 0.3 eV of smearing. The method missed our check against 13 measured step energies: r²SCAN+rVV10 was within 20% on Cu, Ag, Pt and Pb, but far off on TiN(111) and Nb(110). Its dipoles were 28% and 76% under two measured ones."], "members": [{"member": "6.4 Å, on (112)", "r²SCAN+rVV10": 0.072, "PBEsol": 0.072, "RPBE": 0.065, "LDA": 0.07}, {"member": "8.8 Å, on (335)", "note": "In r²SCAN+rVV10, spin lowers the thinner slab by 3 meV for each period of step, so that method's values, which are without spin, aren't of its lowest state. The other methods weren't tried with spin.", "r²SCAN+rVV10": 0.092, "PBEsol": 0.088, "RPBE": 0.082, "LDA": 0.083}, {"member": "11.2 Å, on (223)", "r²SCAN+rVV10": 0.087, "PBEsol": 0.084, "RPBE": 0.078, "LDA": 0.082}, {"member": "13.6 Å, on (557)", "note": "In r²SCAN+rVV10, spin lowers the thinner slab by 6 meV for each period of step, so that method's values, which are without spin, aren't of its lowest state. The other methods weren't tried with spin.", "r²SCAN+rVV10": 0.085, "PBEsol": 0.083, "RPBE": 0.075, "LDA": 0.081}], "agreement": {"margin": 0.02, "all methods": {"on_each_member's_sign": {"agree": 4, "disagree": 0}, "on_each_pair's_order": {"agree": 0, "disagree": 0, "too_close_to_tell": 6}}, "PBEsol against r²SCAN+rVV10": {"on_each_member's_sign": {"agree": 4, "disagree": 0}, "on_each_pair's_order": {"agree": 0, "disagree": 0, "too_close_to_tell": 6}, "mean_difference": -0.00225, "mean_absolute_difference_as_percent_of_the_mean_size": 2.7, "mean_absolute_difference_in_changes_between_members_as_percent_of_their_mean_size": null}, "RPBE against r²SCAN+rVV10": {"on_each_member's_sign": {"agree": 4, "disagree": 0}, "on_each_pair's_order": {"agree": 0, "disagree": 0, "too_close_to_tell": 6}, "mean_difference": -0.009, "mean_absolute_difference_as_percent_of_the_mean_size": 10.7, "mean_absolute_difference_in_changes_between_members_as_percent_of_their_mean_size": null}, "LDA against r²SCAN+rVV10": {"on_each_member's_sign": {"agree": 4, "disagree": 0}, "on_each_pair's_order": {"agree": 0, "disagree": 0, "too_close_to_tell": 6}, "mean_difference": -0.005, "mean_absolute_difference_as_percent_of_the_mean_size": 6.0, "mean_absolute_difference_in_changes_between_members_as_percent_of_their_mean_size": null}}}]}